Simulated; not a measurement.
{"formula": "FePt6Au", "space_group": "P4/mmm", "property": "plasma frequency and Fermi velocity", "method": {"name": "r²SCAN", "program": "The DFT code and BoltzTraP2 26.3.1", "known_error": "In our tests on 28 metals, its plasma frequencies missed the measured ones by 13% in the median and were mostly too high, most of all in the magnets Fe and FeSn, at 1.7 and 2.6 times the measured."}, "notes": ["BoltzTraP2 interpolated the bands from 2601 irreducible k-points. The sums over the Fermi surface are at 300 K, without spin–orbit coupling. The plasma frequency is Drude's, unscreened. All electrons are taken to have one mean free path λ, which isn't calculated. Correlations that make electrons heavier are left out.", "These are the figures of the magnetic order that is given, and can change much with that order.", "The remaining notes are on the crystal's structure and ground state.", "r²SCAN puts the magnetic metals Cr, Fe and Co too low in energy beside many of their compounds, so one that has been made can seem unstable, most of all where that element is among its competing phases.", "r²SCAN can give a metal moments that are too large, or that the real one lacks, and can choose the wrong order."], "values": {"plasma_frequency_eV": 5.77, "rms_fermi_velocity_1e5_m_per_s": 4.97, "resistivity_times_mean_free_path_1e-16_ohm_m2": 8.45, "lowest_plasma_frequency_eV": 5.35, "highest_plasma_frequency_eV": 5.97, "resistivity_times_mean_free_path_along_best_axis_1e-16_ohm_m2": 7.95, "resistivity_times_mean_free_path_along_worst_axis_1e-16_ohm_m2": 9.64, "spin_polarisation_of_current_percent": 22}, "structure": {"cell": {"a": 3.932, "c": 7.881}, "sites": [["Fe", "1a", 0, 0, 0], ["Pt", "1c", 0.5, 0.5, 0], ["Pt", "1d", 0.5, 0.5, 0.5], ["Pt", "4i", 0, 0.5, 0.2375], ["Au", "1b", 0, 0, 0.5]], "relaxed_in": "r²SCAN", "starting_structure": "a calculated one from the Alexandria database"}, "ground_state": {"method": "r²SCAN", "program": "dft", "energy_above_hull_meV_per_atom": 32, "magnetic_order": "ferromagnetic"}, "notes_on_the_results": {"notes": ["The plasma frequency is 5.97 eV in the ab plane and 5.35 along c, with a root mean square of 5.77.", "The resistivity times λ is 7.95 × 10⁻¹⁶ Ω m² in the ab plane and 9.64 along c, with a harmonic mean of 8.45.", "The mean plasma frequency is 4.51 eV for the majority spin and 3.60 eV for the minority spin, which add in squares. In these sums the two spins have 0.39 and 0.39 states per eV and atom, with root-mean-square velocities of 5.49 and 4.38 × 10⁵ m/s. With one relaxation time, the current's spin polarisation is 22%, in favour of the majority spin."]}, "run_times": {"this_property": ["r²SCAN single point with band energies, 16 runs (8 atoms, 810 k-points, spin-polarised): from 17 s (bands at 72 k-points) to 33 s (bands at 320 k-points) on 16 vCPUs (AMD EPYC), summing to 6.2 min.", "BoltzTraP2, band interpolation and Boltzmann transport, 5 runs (8 atoms): from 14 s (16 bands, 72 irreducible k-points) to 73 s (17 bands, 2,601 irreducible k-points) on 4 vCPUs (AMD EPYC), summing to 2.4 min.", "Together these used 1.8 vCPU-hours."]}}